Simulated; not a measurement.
{"formula": "Ra2Cu2NpS5", "space_group": "C2/m", "property": "relaxed structure and formation energy", "method": {"name": "r²SCAN", "program": "dft", "known_error": "On compounds of Pa to Cm in our tests, with or without rVV10, it missed over 50 measured formation enthalpies by 0.07 to 0.08 eV per atom and 147 volumes by 2.2% on average."}, "notes": ["DFT took every step of the relaxation. No distortion of lower symmetry was looked for, except any that an order of spins or orbitals brings, so the crystal may be unstable against one.", "The values with spin–orbit coupling rest on a further run, with no atom moved and the spins started along c. All the others leave it out. With Pa to Cm we haven't tested the coupling's effect on the formation energy against measurement, and it can differ much between functionals and between programs.", "The hull is built from a list of measured and predicted phases of these elements, in the same method. Most of those were relaxed by a learned potential and then loosely by DFT, which in a few left the potential's cell as it was.", "In our tests the cohesive energies of 22 transition metals missed by 0.4 eV per atom on average, and a compound carries its elements' errors in proportion.", "In our tests the cohesive energies of Th to Cm missed by up to 1 eV per atom.", "A label such as S1 counts that element's sites, in the structure's order.", "The formation energy is relative to bcc Ra, fcc Cu, α-Np and orthorhombic S₈.", "Our list of phases has no other structure of this formula, so none was compared.", "Nearly all the compounds of Ra from which the hull is built are copies of like elements' compounds, so a missing competing phase is likelier than usual.", "A partly filled 5f shell has several states in r²SCAN, and a calculation can end in one that is up to 0.1 eV per atom above the lowest, with another gap and another ranking of the magnetic orders.", "The moments on neptunium are the spins alone, without the orbital moment, which opposes the spin and is usually as large or larger. The real moments on neptunium, and their order, may be quite different, or they may vanish.", "Radium and neptunium have no stable isotopes, so this crystal is radioactive.", "r²SCAN can choose the wrong magnetic order, or give one to a crystal that really has none."], "caution": "Some of these results are doubtful; see the notes after them.", "structure": {"cell": {"a": 13.986, "b": 4.117, "c": 9.415, "beta": 115.66}, "sites": [["Ra", "4i", 0.1786, 0, 0.699], ["Cu", "4i", 0.4506, 0, 0.7045], ["Np", "2a", 0, 0, 0], ["S", "2d", 0, 0.5, 0.5], ["S", "4i", 0.1375, 0, 0.3047], ["S", "4i", 0.3922, 0, 0.0638]], "relaxed_in": "r²SCAN", "before_relaxation": {"source": "a guess, made by putting other elements into another crystal's structure, with its cell estimated from like compounds, by learned potentials and a fit to DFT's volumes", "space_group": "C2/m", "cell": {"a": 14.048, "b": 4.151, "c": 9.457, "beta": 115.53}, "sites": [["Ra", "4i", 0.1767, 0, 0.6991], ["Cu", "4i", 0.4473, 0, 0.7034], ["Np", "2a", 0, 0, 0], ["S", "2d", 0, 0.5, 0.5], ["S", "4i", 0.1432, 0, 0.3075], ["S", "4i", 0.3891, 0, 0.0654]]}}, "values": {"formation_energy_eV_per_atom": -1.677, "energy_above_hull_meV_per_atom": 0, "cohesive_energy_eV_per_atom": 4.66, "band_gap_eV": 0.69, "gap_is_direct": false, "least_direct_gap_eV": 0.94, "density_g_per_cm3": 6.64, "volume_Å3_per_atom": 24.43, "magnetic_order": "antiferromagnetic", "kind_of_order_is_decided_in_this_method": false, "net_moment_μB_per_formula_unit": 0.0, "formation_energy_with_spin_orbit_eV_per_atom": -1.669, "band_gap_with_spin_orbit_eV": 0.63, "dimensions_of_bonding": 3, "is_polar": false, "nearest_neighbours_Å": {"Cu–S": 2.31, "Np–S": 2.67, "Ra–S": 3.15}, "neighbours": {"Ra": "8 S at 3.15 to 3.50 Å", "Cu": "4 S (1 at 2.31, 1 at 2.33 and 2 at 2.38 Å) and 2 Np at 3.28 Å [CuS₄ tetrahedron, angles 106 to 120°]", "Np": "6 S (2 at 2.67 and 4 at 2.77 Å) and 4 Cu at 3.28 Å [NpS₆ octahedron, angles 84 to 96°]", "S1": "2 Cu at 2.31 Å (180° apart) and 4 Ra at 3.15 Å", "S2": "2 Cu at 2.38 Å (120° apart), 1 Np at 2.67 Å and 3 Ra (2 at 3.31 and 1 at 3.50 Å)", "S3": "1 Cu at 2.33 Å, 2 Np at 2.77 Å and 3 Ra (1 at 3.44 and 2 at 3.48 Å)"}, "shortest_distances_of_other_pairs_Å": {"Ra–Cu": 3.78}, "lowest_mixture_of_other_formulas": [{"formula": "RaNpS3", "space_group": "Pnma", "share_of_atoms": 0.5, "formation_energy_eV_per_atom": -2.147, "structure_is_by_analogy": true}, {"formula": "RaCu3S3", "space_group": "Pm-3n", "share_of_atoms": 0.35, "formation_energy_eV_per_atom": -0.905, "structure_is_by_analogy": true}, {"formula": "RaS", "space_group": "Fm-3m", "share_of_atoms": 0.1, "formation_energy_eV_per_atom": -2.269, "structure_is_by_analogy": true}, {"formula": "Cu", "share_of_atoms": 0.05}], "energy_above_that_mixture_meV_per_atom": -60}, "notes_on_the_results": {"notes": ["Through its 8 S, Ra shares faces with 2 Ra, edges with 5 Ra, 5 Cu and 3 Np, and corners with 2 Ra, 3 Cu and 3 Np. Through its 4 S, Cu shares edges with 5 Ra and 2 Np, and corners with 3 Ra and 3 Cu (Cu–S–Cu 120 to 180°). Through its 6 S, Np shares edges with 6 Ra, 4 Cu and 2 Np, and corners with 6 Ra.", "The relaxed crystal is itself among the listed phases, one built by analogy with a form of Ba₂Cu₂US₅.", "The magnetic order is undecided, since the lowest states are too close to rank with confidence.", "The gap depends on the order: in r²SCAN and on the same k-points, another state, with a net moment of 3.0 μB per formula unit, has a gap that is 0.06 eV narrower.", "Its gap is called direct or indirect in the zone of the magnetic cell, which is twice as large as the crystal's primitive cell and folds its bands. r²SCAN puts the filled 5f levels of neptunium too high and the empty ones too low, so the real gap may be much wider than r²SCAN's."]}, "run_times": {"relaxation_and_ground_state": ["r²SCAN single point, 5 runs (10 atoms, spin-polarised): from 1.9 min (60 k-points, light settings) to 3.3 min (72 k-points, light settings) on 4 vCPUs (Intel Xeon), summing to 14 min.", "r²SCAN single point, 7 runs (spin-polarised): from 28 s (20 atoms, 30 k-points, light settings) to 5.0 min (20 atoms, 96 k-points) on 16 vCPUs (Intel Xeon), summing to 15 min.", "r²SCAN relaxation (10 atoms, 81 k-points, spin-polarised, 7 steps): 3.9 min on 16 vCPUs (Intel Xeon).", "r²SCAN single point with band energies, 3 runs (20 atoms, spin-polarised): from 2.5 min (36 k-points, bands at 10 k-points) to 9.9 min (96 k-points, bands at 93 k-points) on 16 vCPUs (Intel Xeon), summing to 19 min.", "r²SCAN+SOC single point with band energies (20 atoms, 36 k-points, bands at 10 k-points): 18 min on 16 vCPUs (Intel Xeon).", "Together these used 16 vCPU-hours."]}}